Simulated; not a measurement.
{"series": "A molecule breaks one of a surface atom's bonds (the etchant: HF; the proton's relay: H₂O; the surface: Ge(110), with one H on each top Ge atom; the site: 1; the atom's end groups: F₂; the atom's bonds to the solid: 2; the earlier steps: 1 × HF; the kind of bond: one to the solid)", "what_changes": "the bond", "about": "These values are gathered from the members' own records, and the series may have further members that aren't given here. A pair of members is compared in the methods that have both. The methods disagree on it if two put it in opposite orders, each by more than any stated margin, and it's otherwise too close to tell if one is within that margin. Signs are counted likewise. A percentage is null where the mean size is within the margin. Agreement between methods doesn't show that they're right.", "quantities": [{"quantity": "the adsorption energy, in eV", "methods_and_checks": ["Plane-wave PAW DFT on slabs in VASP 6.6.1, with no zero-point terms. A learned potential proposed the structures, r²SCAN+rVV10 converged them, and any other method is a single point on those. Where 17 saddles from the same search were set against experiments, mostly for small molecules on silicon and metals, r²SCAN+rVV10's energy from the gas was off by 0.38 eV on average (70% of their mean size), and too low in 16. Against seven measured activation energies of eliminations from silanes, halodisilanes and germanes in the gas, r²SCAN+rVV10 with zero-point terms was off by 0.18 eV on average (8%), and missed our mark on the changes between like reactions (0.28 eV off, or about 100% of their mean size). On those molecules ωB97M-V (7%) and CCSD(T) (5%) met our marks. The highest step of one atom's removal didn't predict the measured activation energies of eight whole etches of Si and SiO₂, and missed our mark. Three of those, all by halogens or their atoms, had a stage for which no path to a stable product was found, and the other five were off by 0.8 eV on average (about 80%). These checks, and any counts of repeated searches, are from calculations in our DFT code, another code. The quickest 26 of 28 steps that were searched afresh in both codes had the same sort of outcome, though in one a search found only a part of the path. Their r²SCAN+rVV10 barriers and other energies differed by a mean 0.018 eV (under 2%), and by at most 0.05 eV but for two reaction energies (0.13 and 0.28 eV), whose searches probably found different products. The other 2 weren't compared. RPBE has no dispersion term, so can put a state that dispersion binds, as it does a large adsorbed molecule, far too high. The methods' agreement is therefore also counted without it. A value “on a cluster” is a hybrid's on the slab, corrected to the named method on a cluster that is cut from it, and so isn't independent of that hybrid's."], "members": [{"member": "to *Ge (a back bond)", "note": "Its own record lists a doubt. Earlier steps pressed their atoms into a tight place, and the value includes the relief of any strain there.", "r²SCAN+rVV10": -1.05, "HSE06-D3(BJ)": -0.94, "rev-vdW-DF2": -0.95, "RPBE": -0.46, "ωB97M-V on a cluster": -0.83}, {"member": "to *GeH (a chain bond)", "note": "Earlier steps pressed their atoms into a tight place, and the value includes the relief of any strain there.", "r²SCAN+rVV10": -0.98, "HSE06-D3(BJ)": -0.88, "rev-vdW-DF2": -0.89, "RPBE": -0.43, "ωB97M-V on a cluster": -0.82}], "agreement": {"margin": 0.03, "all methods but RPBE and ωB97M-V on a cluster": {"on_each_member's_sign": {"agree": 2, "disagree": 0}, "on_each_pair's_order": {"agree": 1, "disagree": 0}}, "all methods": {"on_each_member's_sign": {"agree": 2, "disagree": 0}, "on_each_pair's_order": {"agree": 0, "disagree": 0, "too_close_to_tell": 1}}, "HSE06-D3(BJ) against r²SCAN+rVV10": {"on_each_member's_sign": {"agree": 2, "disagree": 0}, "on_each_pair's_order": {"agree": 1, "disagree": 0}, "mean_difference": 0.105, "mean_absolute_difference_as_percent_of_the_mean_size": 10.3, "mean_absolute_difference_in_changes_between_members_as_percent_of_their_mean_size": 14.3}, "rev-vdW-DF2 against r²SCAN+rVV10": {"on_each_member's_sign": {"agree": 2, "disagree": 0}, "on_each_pair's_order": {"agree": 1, "disagree": 0}, "mean_difference": 0.095, "mean_absolute_difference_as_percent_of_the_mean_size": 9.4, "mean_absolute_difference_in_changes_between_members_as_percent_of_their_mean_size": 14.3}, "RPBE against r²SCAN+rVV10": {"on_each_member's_sign": {"agree": 2, "disagree": 0}, "on_each_pair's_order": {"agree": 0, "disagree": 0, "too_close_to_tell": 1}, "mean_difference": 0.57, "mean_absolute_difference_as_percent_of_the_mean_size": 56.2, "mean_absolute_difference_in_changes_between_members_as_percent_of_their_mean_size": 57.1}, "ωB97M-V on a cluster against r²SCAN+rVV10": {"on_each_member's_sign": {"agree": 2, "disagree": 0}, "on_each_pair's_order": {"agree": 0, "disagree": 0, "too_close_to_tell": 1}, "mean_difference": 0.19, "mean_absolute_difference_as_percent_of_the_mean_size": 18.7, "mean_absolute_difference_in_changes_between_members_as_percent_of_their_mean_size": 85.7}}}, {"quantity": "the reaction energy, in eV", "methods_and_checks": ["Plane-wave PAW DFT on slabs in VASP 6.6.1, with no zero-point terms. A learned potential proposed the structures, r²SCAN+rVV10 converged them, and any other method is a single point on those. Where 17 saddles from the same search were set against experiments, mostly for small molecules on silicon and metals, r²SCAN+rVV10's energy from the gas was off by 0.38 eV on average (70% of their mean size), and too low in 16. Against seven measured activation energies of eliminations from silanes, halodisilanes and germanes in the gas, r²SCAN+rVV10 with zero-point terms was off by 0.18 eV on average (8%), and missed our mark on the changes between like reactions (0.28 eV off, or about 100% of their mean size). On those molecules ωB97M-V (7%) and CCSD(T) (5%) met our marks. The highest step of one atom's removal didn't predict the measured activation energies of eight whole etches of Si and SiO₂, and missed our mark. Three of those, all by halogens or their atoms, had a stage for which no path to a stable product was found, and the other five were off by 0.8 eV on average (about 80%). These checks, and any counts of repeated searches, are from calculations in our DFT code, another code. The quickest 26 of 28 steps that were searched afresh in both codes had the same sort of outcome, though in one a search found only a part of the path. Their r²SCAN+rVV10 barriers and other energies differed by a mean 0.018 eV (under 2%), and by at most 0.05 eV but for two reaction energies (0.13 and 0.28 eV), whose searches probably found different products. The other 2 weren't compared. RPBE has no dispersion term, so can put a state that dispersion binds, as it does a large adsorbed molecule, far too high. The methods' agreement is therefore also counted without it. A value “on a cluster” is a hybrid's on the slab, corrected to the named method on a cluster that is cut from it, and so isn't independent of that hybrid's."], "members": [{"member": "to *Ge (a back bond)", "note": "Its own record lists a doubt. Earlier steps pressed their atoms into a tight place, and the value includes the relief of any strain there. It's to the lowest product found.", "r²SCAN+rVV10": -0.56, "HSE06-D3(BJ)": -0.44, "rev-vdW-DF2": -0.49, "RPBE": -0.59}, {"member": "to *GeH (a chain bond)", "note": "Earlier steps pressed their atoms into a tight place, and the value includes the relief of any strain there.", "r²SCAN+rVV10": 0.01, "HSE06-D3(BJ)": 0.2, "rev-vdW-DF2": 0.15, "RPBE": 0.61, "ωB97M-V on a cluster": 0.04}], "agreement": {"margin": 0.03, "all methods but RPBE and ωB97M-V on a cluster": {"on_each_member's_sign": {"agree": 1, "disagree": 0, "too_close_to_tell": 1}, "on_each_pair's_order": {"agree": 1, "disagree": 0}}, "all methods": {"on_each_member's_sign": {"agree": 1, "disagree": 0, "too_close_to_tell": 1}, "on_each_pair's_order": {"agree": 1, "disagree": 0}}, "HSE06-D3(BJ) against r²SCAN+rVV10": {"on_each_member's_sign": {"agree": 1, "disagree": 0, "too_close_to_tell": 1}, "on_each_pair's_order": {"agree": 1, "disagree": 0}, "mean_difference": 0.155, "mean_absolute_difference_as_percent_of_the_mean_size": 54.4, "mean_absolute_difference_in_changes_between_members_as_percent_of_their_mean_size": 12.3}, "rev-vdW-DF2 against r²SCAN+rVV10": {"on_each_member's_sign": {"agree": 1, "disagree": 0, "too_close_to_tell": 1}, "on_each_pair's_order": {"agree": 1, "disagree": 0}, "mean_difference": 0.105, "mean_absolute_difference_as_percent_of_the_mean_size": 36.8, "mean_absolute_difference_in_changes_between_members_as_percent_of_their_mean_size": 12.3}, "RPBE against r²SCAN+rVV10": {"on_each_member's_sign": {"agree": 1, "disagree": 0, "too_close_to_tell": 1}, "on_each_pair's_order": {"agree": 1, "disagree": 0}, "mean_difference": 0.285, "mean_absolute_difference_as_percent_of_the_mean_size": 110.5, "mean_absolute_difference_in_changes_between_members_as_percent_of_their_mean_size": 110.5}}}]}